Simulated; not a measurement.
{"formula": "V4O3F9", "space_group": "P1", "property": "relaxed structure and formation energy", "method": {"name": "r²SCAN+U (U = 1 eV on V)", "program": "dft", "known_error": "On oxides and halides with a U in our tests, it missed measured formation enthalpies by 0.03 eV per atom and volumes by 1% on average. Its competing phases and elements may have used any of our builds. Put on one zero, their energies agreed within 0.13 meV per atom in nine of ten, but about one magnetic run in fifty ended in another state."}, "notes": ["DFT took every step of the relaxation. No distortion of lower symmetry was looked for, except any that an order of spins or orbitals brings, so the crystal may be unstable against one.", "The hull is built from a list of measured and predicted phases of these elements, in the same method. Most of those were relaxed by a learned potential and then loosely by DFT, which in a few left the potential's cell as it was.", "The energies of the metals with a U, and of O₂, F₂ and Cl₂, each have a shift that is fitted to measured formation enthalpies.", "In our tests on fluorides of Cr and Co, the method favoured the metal's higher valence by about 0.2 eV per metal atom, which bears on the energy above the hull.", "A label such as V1 counts that element's sites, in the structure's order.", "The formation energy is relative to V's fitted energy, O₂'s fitted energy and F₂'s fitted energy.", "In our tests on five chlorides and bromides, the gap in r²SCAN with a U was up to 1.5 eV too narrow. We have tested no fluoride, whose gap may be several eV too narrow.", "r²SCAN+U can choose the wrong magnetic order, or give one to a crystal that really has none."], "caution": "Some of these results are doubtful; see the notes after them.", "structure": {"cell": {"a": 5.095, "b": 5.293, "c": 17.176, "alpha": 89.39, "beta": 81.5, "gamma": 61.18}, "sites": [["V", "1a", 0, 0, 0], ["V", "1a", 0.0205, 0.4969, 0.4973], ["V", "1a", 0.2963, 0.3619, 0.1223], ["V", "1a", 0.3224, 0.8676, 0.6212], ["V", "1a", 0.517, 0.7261, 0.2407], ["V", "1a", 0.5417, 0.2295, 0.747], ["V", "1a", 0.7681, 0.5902, 0.8714], ["V", "1a", 0.8086, 0.096, 0.3626], ["O", "1a", 0.1006, 0.9553, 0.2904], ["O", "1a", 0.4401, 0.5851, 0.1667], ["O", "1a", 0.4358, 0.062, 0.6651], ["O", "1a", 0.6404, 0.1911, 0.039], ["O", "1a", 0.6443, 0.3997, 0.8308], ["O", "1a", 0.6613, 0.6821, 0.5392], ["F", "1a", 0.0146, 0.8035, 0.434], ["F", "1a", 0.0214, 0.2951, 0.936], ["F", "1a", 0.0644, 0.6613, 0.0588], ["F", "1a", 0.0894, 0.1502, 0.5526], ["F", "1a", 0.1209, 0.4645, 0.7884], ["F", "1a", 0.1346, 0.1308, 0.0846], ["F", "1a", 0.1654, 0.6238, 0.5779], ["F", "1a", 0.4544, 0.7705, 0.9612], ["F", "1a", 0.46, 0.2669, 0.4514], ["F", "1a", 0.52, 0.0467, 0.1856], ["F", "1a", 0.5226, 0.532, 0.683], ["F", "1a", 0.546, 0.4298, 0.3106], ["F", "1a", 0.5572, 0.9332, 0.8145], ["F", "1a", 0.6089, 0.8944, 0.3303], ["F", "1a", 0.9482, 0.3364, 0.4079], ["F", "1a", 0.9538, 0.5152, 0.2111], ["F", "1a", 0.9582, 0.8174, 0.9113], ["F", "1a", 0.9579, 0.9953, 0.7032]], "relaxed_in": "r²SCAN+U (U = 1 eV on V)", "before_relaxation": {"source": "a calculated one from the Materials Project", "space_group": "P1", "cell": {"a": 5.07, "b": 5.274, "c": 17.116, "alpha": 89.4, "beta": 81.56, "gamma": 61.37}, "sites": [["V", "1a", 0, 0, 0], ["V", "1a", 0.0202, 0.4989, 0.4977], ["V", "1a", 0.2997, 0.367, 0.1226], ["V", "1a", 0.3218, 0.8688, 0.6205], ["V", "1a", 0.5126, 0.7298, 0.2428], ["V", "1a", 0.5396, 0.231, 0.7466], ["V", "1a", 0.7661, 0.5916, 0.8713], ["V", "1a", 0.8063, 0.098, 0.3635], ["O", "1a", 0.1028, 0.9523, 0.29], ["O", "1a", 0.4304, 0.5816, 0.1648], ["O", "1a", 0.4363, 0.0688, 0.6657], ["O", "1a", 0.6336, 0.1925, 0.04], ["O", "1a", 0.6396, 0.3969, 0.8302], ["O", "1a", 0.6533, 0.6896, 0.54], ["F", "1a", 0.0182, 0.8079, 0.4352], ["F", "1a", 0.0217, 0.2966, 0.9358], ["F", "1a", 0.0587, 0.6609, 0.0585], ["F", "1a", 0.0792, 0.1532, 0.5538], ["F", "1a", 0.1176, 0.4655, 0.7875], ["F", "1a", 0.1336, 0.1351, 0.0841], ["F", "1a", 0.1612, 0.6236, 0.5806], ["F", "1a", 0.4527, 0.769, 0.9619], ["F", "1a", 0.4591, 0.2664, 0.4532], ["F", "1a", 0.5217, 0.0408, 0.1846], ["F", "1a", 0.5235, 0.5369, 0.6843], ["F", "1a", 0.5407, 0.4269, 0.3103], ["F", "1a", 0.5521, 0.9335, 0.8137], ["F", "1a", 0.6092, 0.8909, 0.3311], ["F", "1a", 0.9461, 0.343, 0.407], ["F", "1a", 0.9543, 0.503, 0.2101], ["F", "1a", 0.9552, 0.821, 0.9103], ["F", "1a", 0.9573, 0.9985, 0.7047]]}}, "values": {"formation_energy_eV_per_atom": -2.958, "energy_above_hull_meV_per_atom": 2, "band_gap_eV": 0.93, "gap_is_direct": false, "least_direct_gap_eV": 1.0, "density_g_per_cm3": 3.51, "volume_Å3_per_atom": 12.51, "magnetic_order": "ferrimagnetic", "kind_of_order_is_decided_in_this_method": false, "net_moment_μB_per_formula_unit": 0.0, "dimensions_of_bonding": 3, "is_polar": true, "nearest_neighbours_Å": {"V–O": 1.63, "V–F": 1.9}, "neighbours": {"V1, V2, V7 and V8": "1 O at 1.63 to 1.65 Å and 5 F at 1.90 to 2.05 Å [VOF₅ octahedron, uneven bonds, angles 81 to 100°]", "V3": "2 O at 1.88 and 1.92 Å and 4 F at 1.91 to 1.98 Å [VO₂F₄ octahedron]", "V4 and V5": "2 O (1 at 1.64 to 1.67 and 1 at 1.90 to 1.92 Å) and 4 F at 1.92 to 2.01 Å [VO₂F₄ octahedron, uneven bonds, angles 83 to 98°]", "V6": "4 F (2 at 1.90, 1 at 1.91 and 1 at 1.92 Å) and 2 O at 1.94 and 1.96 Å [VF₄O₂ octahedron]", "O1, O2, O3, O4, O5 and O6": "2 V (1 at 1.63 to 1.67 and 1 at 1.88 to 1.96 Å) (155 to 161° apart)", "F1, F2, F3, F4, F5, F6, F7, F8, F9, F10, F11, F12, F13, F14, F15, F16, F17 and F18": "2 V at 1.90 to 2.05 Å (138 to 155° apart)"}, "shortest_distances_of_other_pairs_Å": {"V–V": 3.46}, "lowest_mixture_of_other_formulas": [{"formula": "VOF2", "space_group": "Cc", "share_of_atoms": 0.5, "formation_energy_eV_per_atom": -2.88, "structure_is_from": "our own calculations"}, {"formula": "V2OF5", "space_group": "C2", "share_of_atoms": 0.5, "formation_energy_eV_per_atom": -3.04, "structure_is_from": "the Materials Project"}], "energy_above_that_mixture_meV_per_atom": 2}, "notes_on_the_results": {"notes": ["Through its 1 to 2 O and 4 to 5 F, each V shares corners with 6 V (V–O/F–V 138 to 161°).", "Started from a learned potential's guess instead, DFT ends with 2 of the 32 atoms over 0.15 Å from the places that are given, by up to 0.21 Å for O. That is 16 meV lower for all 32 atoms together, though on another k-mesh.", "Another structure of this formula, one from the Materials Project in space group C2, lies 4 meV per atom above the crystal, which counts as a tie, and has nearly the same volume.", "The magnetic order is undecided, since the lowest states are too close to rank with confidence.", "Occupations of the d shells' natural orbitals, out of 1 for each spin, with U = 1 eV on V: V1, majority 0.98, 0.36, 0.35, 0.29, 0.19 and minority 0.28, 0.19, 0.18 × 2, 0.08; V2, majority 0.98, 0.37, 0.32, 0.27, 0.20 and minority 0.28, 0.19 × 2, 0.18, 0.08; V3, majority 0.94, 0.86, 0.24, 0.21, 0.15 and minority 0.21, 0.19, 0.10, 0.09, 0.08; V4, majority 0.94, 0.36, 0.35, 0.31, 0.21 and minority 0.29, 0.20, 0.18 × 2, 0.08. Other sites are left out.", "The electrons with a U may settle in several states, and this is the lowest that a search found in this cell.", "The band gap runs from the top of the valence bands at the zone-boundary point k = (0, 0.5, −0.5) in the spin of the negative moments to the bottom of the conduction bands at the zone-boundary point k = (0, 0, 0.5) in the other. The least direct gap within one spin lies at the zone-boundary point k = (0.5, 0, 0). Here k is in the reciprocal axes of the conventional cell."]}, "run_times": {"relaxation_and_ground_state": ["The learned potential PET-OMat, first guess at the structure, which DFT may not use (32 atoms): 17 s on 4 vCPUs (AMD EPYC).", "r²SCAN+U single point, 135 runs: from 16 s (32 atoms, 16 k-points, spin-polarised, light settings) to 9.1 min (64 atoms, 56 k-points, spin-polarised) on 16 vCPUs, summing to 3.0 h.", "r²SCAN+U single point (32 atoms, 16 k-points, light settings): 34 s on 4 vCPUs (Intel Xeon).", "r²SCAN+U search for the lowest filling of the orbitals, 4 runs (32 atoms, 9 k-points, spin-polarised, light settings): 2.0 to 8.4 min each on 4 vCPUs, summing to 19 min.", "r²SCAN+U relaxation, 15 runs (spin-polarised): from 88 s (32 atoms, 30 k-points, 6 steps) to 7.3 min (64 atoms, 25 k-points, 7 steps) on 16 vCPUs (Intel Xeon), summing to 51 min.", "r²SCAN+U single point with band energies, 2 runs (32 atoms, 112 k-points, spin-polarised): 3.4 min (bands at 58 k-points) and 4.2 min (bands at 165 k-points) on 16 vCPUs (Intel Xeon).", "Together these used 64 vCPU-hours."]}}